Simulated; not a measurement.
{"formula": "Pd2Te3", "space_group": "Cmcm", "property": "refractive index and optical absorption", "method": {"name": "r²SCAN+rVV10 by independent particles, moved to HSE06's gap, without excitons, local fields, phonons or spin–orbit coupling", "program": "dft", "known_error": "In our tests on 54 crystals with direct gaps over 1.2 eV, it missed the refractive index measured below the gap by 3% on average, while Abbe numbers were about a quarter too high, and absorption near the edge was often only half the measured."}, "notes": ["Local fields would lower the index and the absorption most for light polarised perpendicular to its layers. In our tests on four layered semiconductors, that index less the one within the layers was 0.2 to 0.6 too high, so a large birefringence may be half the real one, and a small one many times too small or of the wrong sign. If p, d or f levels of Te form a band edge, spin–orbit coupling mixes them, which can brighten a weak or forbidden transition, though not one that parity forbids.", "The onsets share the error of HSE06's gap. In our tests on nine compounds of Pd, Pt or Ir without moments, none an oxide, fluoride or chloride, HSE06 missed the measured gap by 0.3 eV on average, either way.", "Coordinates of k are in the reciprocal axes of the conventional cell.", "The remaining notes are on the crystal's structure and ground state.", "Without spin–orbit coupling, a narrow gap in r²SCAN+rVV10 of a compound of Sb, Te, Hg or Tl can be too wide as well as too narrow."], "caution": "Some of these results are doubtful; see the notes after them.", "structure": {"cell": {"a": 6.662, "b": 14.111, "c": 5.953}, "sites": [["Pd", "8d", 0.25, 0.25, 0], ["Te", "4c", 0, 0.1466, 0.25], ["Te", "8g", 0.207, 0.4009, 0.25]], "relaxed_in": "r²SCAN+rVV10", "starting_structure": "a calculated one from the Open Quantum Materials Database"}, "values": {"refractive_index_at_long_wavelengths": 3.98, "electronic_permittivity": 15.9, "refractive_index_at_589_nm": 4.3, "refractive_index_at_589_nm_by_polarisation": {"along a": 5.0, "along b": 3.37, "along c": 4.42}, "birefringence_at_long_wavelengths": 0.489, "birefringence_at_589_nm": 1.63, "abbe_number": null, "onset_of_direct_absorption_at_1_per_μm_eV": 1.09, "onset_above_band_gap_eV": 0.58, "onset_of_direct_absorption_at_10_per_μm_eV": 1.3, "direct_absorption_at_589_nm_per_μm": 35, "efficiency_of_an_ideal_solar_cell_0.5_μm_thick_by_direct_absorption_percent": 9.9}, "ground_state": {"method": "r²SCAN+rVV10", "program": "dft", "energy_above_hull_meV_per_atom": 89, "magnetic_order": "none"}, "notes_on_the_results": {"notes": ["Every transition is moved up by 0.43 eV, which makes the least direct gap 0.99 eV, as in HSE06. The band gap in HSE06 is 0.51 eV, and without phonons nothing is absorbed between the two.", "The transition across r²SCAN+rVV10's least direct gap, at the zone-boundary point k = (0, 1, 0), is forbidden or nearly so: its Kane energy 2|p|²/m is under 0.01 eV. The first transition at that point whose mean Kane energy is 1 eV or more lies 0.61 eV higher.", "The polarisations' onsets lie close together: their spread, from where one reaches 1 per μm to where all do, is 0.06 eV.", "Up to 8 eV, the mean ε₂, smoothed by 0.1 eV, has peaks of 18 at 1.7 eV, 20 at 2.6 eV and 7.9 at 5.7 eV.", "Light of 589 nm lies above the direct gap, so the index there is the real part of a complex one, which we haven't tested and which can change fast with the wavelength. The mean index rises by 0.1574 from 656 to 486 nm, for an Abbe number of 21.0, which doesn't count, since the crystal absorbs at or near those wavelengths.", "Sunlight (AM1.5G) offers 66.5 mA/cm² above the band gap of 0.51 eV, of which a film 500 nm thick on a mirror, with no reflection at its front, absorbs 44.5 by direct transitions. With only the radiative loss of a perfect absorber with that gap, a film's efficiency would be 9.9%. With so indirect a gap a real film also absorbs with a phonon's help, as silicon does, and could be far more efficient.", "The remaining notes are on the crystal's structure and ground state.", "Another structure of this formula, one from OQMD in space group P-3m1, lies 77 meV per atom below the crystal."]}, "run_times": {"this_property": ["HSE06 single point with band energies (10 atoms, 48 k-points, bands at 9 k-points): 50 s on 16 vCPUs (Intel Xeon).", "HSE06 single point (10 atoms, 48 k-points): 36 s on 16 vCPUs (Intel Xeon).", "r²SCAN+rVV10 single point with independent-particle optics (10 atoms, 120 k-points, 60-point k-mesh for the optics, 155 bands, k·p interpolation between the k-points): 2.6 min on 4 vCPUs (Intel Xeon).", "r²SCAN+rVV10 single point with independent-particle optics (10 atoms, 120 k-points, 1 k-point for the optics, 36 empty bands): 65 s on 4 vCPUs (Intel Xeon).", "Together these used 38 vCPU-minutes."]}}